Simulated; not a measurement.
{"formula": "Na6(AsF6)F6", "space_group": "P-1", "property": "Bader charges", "method": {"name": "r²SCAN, with Bader's analysis of the density", "program": "our DFT code", "known_error": "In our tests on over 100 crystals, our DFT code's and VASP's mean charges of an element differed by 0.01 e in the median, and by about 0.3 e at most, in perchlorates, where our DFT code's match a calculation with all the electrons."}, "notes": ["Sites are numbered by element in the order of the structure's list, and are given only where an element's atoms differ by 0.05 e or more.", "A Bader charge is not an oxidation state: in a salt it's usually smaller, and in an alloy it also counts how the atoms share the space.", "Our own script averages the atoms' charges, and gives any maximum of the density on a bond between two like atoms of a non-metal or metalloid to those atoms.", "The remaining notes are on the crystal's structure and ground state.", "Where the moments lie on non-metals, the gap in r²SCAN can be far narrower than a hybrid functional's.", "r²SCAN can choose the wrong magnetic order, or give one to a crystal that really has none."], "caution": "The crystal's structure or ground state is in some doubt; see the notes after the results.", "values": {"mean_charges_e": {"Na": 0.9, "As": 3.27, "F": -0.72}, "charges_of_unlike_sites_e": {"F1": -0.71, "F2": -0.5, "F3": -0.71, "F4": -0.71, "F5": -0.84, "F6": -0.89}, "mean_basin_volumes_Å3": {"Na": 8.5, "As": 5.0, "F": 16.2}}, "structure": {"cell": {"a": 6.176, "b": 6.196, "c": 6.939, "alpha": 96.78, "beta": 105.62, "gamma": 90.15}, "sites": [["Na", "2i", 0.2543, 0.5304, 0.3523], ["Na", "2i", 0.349, 0.1075, 0.6128], ["Na", "2i", 0.3621, 0.6532, 0.8481], ["As", "1a", 0, 0, 0], ["F", "2i", 0.0147, 0.2776, 0.0848], ["F", "2i", 0.1069, 0.4136, 0.5974], ["F", "2i", 0.1163, 0.9464, 0.2465], ["F", "2i", 0.2649, 0.0193, 0.9586], ["F", "2i", 0.455, 0.6424, 0.1688], ["F", "2i", 0.4733, 0.7675, 0.5991]], "relaxed_in": "r²SCAN", "starting_structure": "a calculated one from the Alexandria database"}, "ground_state": {"method": "r²SCAN", "program": "our DFT code", "energy_above_hull_meV_per_atom": 57, "magnetic_order": "ferromagnetic", "kind_of_order_is_decided_in_this_method": false}, "notes_on_the_results": {"notes": ["The remaining notes are on the crystal's structure and ground state.", "The crystal's relaxation moved far from the starting structure.", "The crystal's relaxation began in space group R-3 with 19 atoms in the primitive cell, and didn't keep that symmetry."]}, "run_times": {"this_property": ["Our DFT code, r²SCAN single point with Bader charges (19 atoms, 325 k-points, spin-polarised): 40 s on 16 vCPUs (AMD EPYC)."]}}